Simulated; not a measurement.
{"material": "amorphous Al₉₄Y₆ oxide", "family": "amorphous high-κ oxides", "design": {"base": "Al", "second": "Y", "second_percent": 6, "third": null, "third_percent": 0, "fourth": null, "fourth_percent": 0, "nitrogen": 0}, "nominal_atomic_percent": {"Al": 37.6, "O": 60.0, "Y": 2.4}, "method": "The learned potential PET-MAD-S 1.6 cooled 6 melts of about 100 atoms (starting temperature 3200 to 3600 K) at 70 to 79 K/ps, with its pressure corrected to DFT's, to 45% of their starting temperature, and then to 300 K in a few ps. r²SCAN+rVV10 then relaxed each glass's atoms and volume at 0 K. Springs kept the hot anions from pairing. So fast a quench leaves more disorder than a real glass has, and the composition may really crystallise or unmix. VASP then calculated the cells in r²SCAN+rVV10 at one k-point, without spin. A cell counts as relaxed if no force is over 0.15 eV/Å. A learned potential proposes how the ions follow a strain or a field, and directions in which it slides are pinned. That can leave one cell's modulus a fifth too high. The moduli are Voigt's averages, an upper bound. Neighbours are counted within 1.32 times the cation's usual distance to its three nearest anions, and their means are over the cations. The mean bond length averages each kind of bond's median. The formation energy is from the elements' crystals and molecules, whose runs had their own cutoff and k-meshes, with no correction. The electrons' responses are plain r²SCAN's. The spectrum is of independent electrons on a finer mesh, with the empty bands raised by HSE06's shift. Tauc's line is fitted where α is 30,000 to 200,000 per cm, and no gap is given where it ends well below the cells' lowest transitions. The index is at 633 nm, from ε∞ in a finite field, with that spectrum's dispersion.", "check_against_measurements": {"summary": "Against measurements on dense films and bulk glasses of oxides and oxynitrides, this method's mean error, and its root-mean-square error in a change, were: density 1% low and 5% (45 cases); Young's modulus 18% low and 21% (29 cases); index 1% high and 3% (34 cases); dielectric constant κ 3% low and 37% (76 cases); Tauc gap 13% low and 23% (31 cases, and 1 with no value). Over amorphous materials of all sorts, they were 1% high and 2% for 50 bond lengths, and 1% high and 13% for 53 coordination numbers. No formation energy or thermal conductivity was compared.", "properties": {"density": {"bar": "met", "least_change_taken_as_resolved": "12%"}, "Young's modulus": {"bar": "missed, with an error in a change of 21% (23% among films), against a bar of 11% and 64% for predicting no change", "least_change_taken_as_resolved": "26%"}, "refractive index": {"bar": "missed, with an error in a change of 4.1% among films, against a bar of 3.5% and 19% for predicting no change", "least_change_taken_as_resolved": "7%"}, "dielectric constant κ": {"bar": "missed, with an error in a change of 37% (45% among films), against a bar of 15% and 90% for predicting no change", "least_change_taken_as_resolved": "57%"}, "Tauc gap": {"bar": "missed, with an error in a change of 23%, against a bar of 9% and 39% for predicting no change", "least_change_taken_as_resolved": "26%"}, "mean bond length": {"bar": "missed, with an error in a change of 2.7% among films, against a bar of 2% and 22% for predicting no change", "least_change_taken_as_resolved": "4%"}, "mean coordination number": {"bar": "missed, with an error in a change of 13% (15% among films), against a bar of 10% and 69% for predicting no change", "least_change_taken_as_resolved": "17%"}}}, "density_g_per_cm3": {"mean": 3.311, "standard_error": 0.046, "cells": 6}, "youngs_modulus_gpa": {"mean": 159.375, "standard_error": 6.445, "cells": 6}, "refractive_index": {"mean": 1.697, "standard_error": 0.012, "cells": 4}, "static_dielectric_constant": {"mean": 9.571, "standard_error": 0.458, "cells": 4}, "tauc_gap_ev": {"mean": 5.724, "standard_error": 0.055, "cells": 4}, "mean_coordination": {"mean": 4.704, "standard_error": 0.033, "cells": 6}, "mean_bond_length_angstrom": {"mean": 1.846, "standard_error": 0.004, "cells": 6}, "formation_energy_ev_per_atom": {"mean": -3.267, "standard_error": 0.005, "cells": 6}, "reuss_lower_bound_on_youngs_modulus_gpa": 148.811, "neighbours": {"Al": {"O": {"number": 4.602, "median_distance_angstrom": 1.807}}, "O": {"Al": {"number": 2.889, "median_distance_angstrom": 1.807}, "Y": {"number": 0.247, "median_distance_angstrom": 2.301}}, "Y": {"O": {"number": 6.357, "median_distance_angstrom": 2.301}}}, "spectrum": {"note": "Near and below the gap it includes the defect states that so fast a quench leaves.", "photon_energy_ev": [4.7, 5.2, 5.7, 6.2, 6.7, 7.2, 7.7, 8.2, 8.7], "epsilon_2": [0.0, 0.0, 0.02, 0.073, 0.221, 0.404, 0.676, 0.975, 1.252]}, "notes_on_the_results": {"remarks": ["HSE06's highest filled and lowest empty levels at Γ, which may be a defect's, lie 5.47, 4.94, 5.66, 5.59 eV apart in the cells. It puts the six levels on each side of the gap 1.16 eV further apart, on average, than r²SCAN does.", "Tauc's line is fitted to the cells' mean r²SCAN spectrum of independent electrons, raised by that much, where α is 30,000 to 200,000 cm⁻¹. α first reaches 10,000 cm⁻¹ at 5.90 eV and 100,000 cm⁻¹ at 7.40 eV.", "The cells' own indices are 1.668, 1.690, 1.705, 1.723, and those cells' mean density is 3.335 g/cm³."]}, "run_times": ["melt and quench on the learned potential PET-MAD-S 1.6 (with VASP's single points, to correct its pressure), 6 runs (100 atoms): 6,319 to 8,165 s each on 4 vCPUs (AMD EPYC).", "r²SCAN+rVV10 relaxation in VASP, 6 runs (100 atoms): 218 to 475 s each on 16 vCPUs (AMD EPYC).", "r²SCAN response to a field in VASP, 4 runs (100 atoms): 601 to 1,425 s each on 16 vCPUs (AMD EPYC, Intel Xeon).", "r²SCAN+rVV10 force constants in VASP, 4 runs (100 atoms): 387 to 879 s each on 16 vCPUs (AMD EPYC).", "r²SCAN+rVV10 elastic constants in VASP, 6 runs (100 atoms): 764 to 1,032 s each on 16 vCPUs (AMD EPYC).", "HSE06 levels in VASP, 4 runs (100 atoms): 126 to 198 s each on 16 vCPUs (AMD EPYC, Intel Xeon).", "r²SCAN optical spectrum in VASP, 4 runs (100 atoms): 409 to 784 s each on 16 vCPUs (AMD EPYC)."]}